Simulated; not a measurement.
{"formula": "SrAl2O4", "space_group": "P6_122", "property": "phonon spectrum", "method": {"name": "harmonic phonons by finite displacements in r²SCAN", "program": "Our DFT code for the forces and phonopy 4.13 for the dynamical matrices, with our own scripts for the force constants, their interpolation and the sums", "known_error": "In our tests of r²SCAN, 11 of 136 crystals with a measured structure had an imaginary mode, and in 7 crystals whose lowest mode was at 20i to 73i cm⁻¹, VASP's lay within 9 cm⁻¹ of it. Those tests had phonopy's usual interpolation, and not this one, which hasn't been tested against measurement. It's least sure for the softest sound waves, which it can make too stiff or too soft, above all in layers, chains or molecules."}, "notes": ["The force constants are from frozen waves at 4 distinct wavevectors, on a superlattice that is at least 10 Å across.", "The LO–TO splitting is from Born charges and ε∞ found by perturbation theory in our DFT code with r²SCAN.", "The optical frequencies at Γ are without the shift of the longitudinal modes.", "The zone's boundary is listed only where a wave doubles the cell.", "A negative frequency is an imaginary one.", "The remaining notes are on the crystal's structure and ground state.", "The gap in r²SCAN is typically 20 to 30% too narrow, by our tests."], "caution": "Some of these results are doubtful; see the notes after them.", "structure": {"cell": {"a": 5.131, "c": 25.206}, "sites": [["Sr", "6b", -0.0018, -0.0036, 0.25], ["Al", "12c", 0.2931, 0.6427, 0.6487], ["O", "6a", 0.6616, 0, 0], ["O", "6b", 0.4201, 0.8402, 0.25], ["O", "12c", 0.0096, 0.3692, 0.1837]], "relaxed_in": "r²SCAN", "starting_structure": "a calculated one from the Alexandria database"}, "values": {"has_imaginary_modes": true, "most_imaginary_frequency_cm-1": -59, "most_imaginary_at": "Γ", "highest_frequency_cm-1": 941, "optical_frequencies_at_gamma_cm-1": [-59, 33, 33, 40, 40, 50, 57, 58, 69, 69, 78, 82, 82, 98, 98, 110, 110, 123, 135, 137, 137, 142, 143, 143, 145, 158, 158, 163, 183, 183, 185, 187, 187, 193, 193, 205, 211, 226, 226, 239, 239, 259, 259, 263, 291, 302, 304, 304, 304, 332, 332, 349, 354, 354, 360, 362, 376, 376, 383, 383, 404, 404, 404, 406, 408, 408, 426, 428, 428, 442, 444, 444, 447, 447, 451, 464, 488, 488, 496, 496, 497, 595, 595, 596, 596, 597, 598, 634, 636, 636, 640, 640, 642, 664, 680, 680, 684, 684, 686, 766, 792, 792, 797, 797, 797, 799, 799, 800, 801, 801, 804, 855, 867, 867, 872, 872, 875, 876, 921, 927, 927, 937, 937], "highest_longitudinal_frequency_at_gamma_cm-1": 941, "frequencies_at_zone_boundary_cm-1": {"M": [-50, -14, 59, 59, 70, 72, 81, 86, 91, 103, 103, 104, 105, 106, 109, 114, 117, 126, 127, 129, 134, 137, 137, 141, 141, 145, 146, 153, 156, 171, 174, 180, 181, 189, 214, 216, 222, 223, 228, 233, 242, 253, 256, 258, 259, 264, 268, 270, 278, 280, 287, 291, 297, 298, 308, 316, 325, 331, 334, 342, 354, 362, 367, 371, 376, 380, 386, 394, 398, 399, 407, 413, 420, 422, 426, 438, 446, 447, 482, 488, 492, 519, 522, 547, 558, 572, 583, 592, 606, 617, 620, 631, 659, 663, 670, 671, 690, 692, 700, 705, 716, 720, 793, 795, 796, 796, 800, 802, 806, 808, 820, 827, 830, 842, 853, 868, 872, 887, 889, 895, 902, 904, 904, 905, 922, 922], "L": [-39, -39, 60, 60, 71, 71, 84, 84, 96, 96, 102, 102, 108, 108, 110, 110, 125, 125, 130, 130, 133, 133, 138, 138, 143, 143, 152, 152, 162, 162, 173, 173, 189, 189, 215, 215, 220, 220, 234, 234, 247, 247, 257, 257, 260, 260, 270, 270, 280, 280, 289, 289, 300, 300, 306, 306, 332, 332, 341, 341, 350, 350, 372, 372, 383, 383, 384, 384, 400, 400, 409, 409, 420, 420, 434, 434, 446, 446, 483, 483, 504, 504, 537, 537, 566, 566, 587, 587, 611, 611, 627, 627, 661, 661, 670, 670, 691, 691, 702, 702, 718, 718, 794, 794, 796, 796, 801, 801, 807, 807, 822, 822, 836, 836, 860, 860, 880, 880, 893, 893, 903, 903, 905, 905, 922, 922], "A": [-3, -3, 22, 22, 28, 28, 42, 42, 53, 53, 53, 53, 77, 77, 78, 78, 101, 101, 119, 119, 128, 128, 139, 139, 139, 139, 145, 145, 163, 163, 173, 173, 183, 183, 195, 195, 200, 200, 213, 213, 215, 215, 241, 241, 259, 259, 274, 274, 299, 299, 318, 318, 326, 326, 344, 344, 368, 368, 372, 372, 373, 373, 394, 394, 403, 403, 413, 413, 421, 421, 440, 440, 443, 443, 446, 446, 452, 452, 478, 478, 494, 494, 497, 497, 595, 595, 596, 596, 598, 598, 635, 635, 638, 638, 641, 641, 679, 679, 682, 682, 685, 685, 790, 790, 796, 796, 797, 797, 800, 800, 800, 800, 804, 804, 866, 866, 869, 869, 875, 875, 923, 923, 932, 932, 940, 940]}, "dispersion_cm-1": {"(ζ, 0, 0)": {"ζ = 0": [-59, 0, 0, 0, 33, 40, 40, 42, 50, 57, 58, 69, 69, 79, 82, 82, 98, 102, 110, 110, "…", 921, 927, 927, 930, 936, 937], "ζ = 1/4*": [-15, 25, 59, 59, 66, 67, 77, 79, 84, 86, 89, 93, 95, 97, 101, 104, "…", 917, 919, 919, 929, 930], "ζ = 1/2": [-50, -14, 59, 59, 70, 72, 81, 86, 91, 103, 103, 104, 105, 106, 109, "…", 904, 904, 905, 922, 922]}, "(ζ, ζ, 0)": {"ζ = 0": [-59, 0, 0, 0, 33, 40, 40, 42, 50, 57, 58, 69, 69, 79, 82, 82, 98, 102, 110, 110, "…", 921, 927, 927, 930, 936, 937], "ζ = 1/3*": [-6, 38, 38, 67, 68, 71, 71, 96, 96, 98, 101, 101, 102, 110, 110, 119, 122, 128, 128, 129, 135, 135, "…", 895, 900, 905, 905, 911, 911, 914], "ζ = 1/2": [-50, -14, 59, 59, 70, 72, 81, 86, 91, 103, 103, 104, 105, 106, 109, "…", 904, 904, 905, 922, 922]}, "(0, 0, ζ)": {"ζ = 0": [-17, 0, 0, 0, 33, 33, 40, 40, 50, 57, 58, 69, 69, 79, 82, 82, 98, 98, 110, 110, 123, 137, 137, 142, "…", 876, 921, 927, 927, 936, 936, 941], "ζ = 1/4*": [-15, 10, 11, 21, 24, 32, 40, 43, 48, 57, 62, 63, 67, 74, 78, "…", 925, 930, 934, 938, 940], "ζ = 1/2": [-3, -3, 22, 22, 28, 28, 42, 42, 53, 53, 53, 53, 77, 77, 78, 78, 101, 101, 119, 119, 128, 128, 139, 139, 139, 139, 145, 145, 163, 163, "…", 869, 869, 875, 875, 923, 923, 932, 932, 940, 940]}}, "density_of_states": {"bin_width_cm-1": 50, "percent_of_modes": [1, 8, 11, 7, 7, 5, 7, 7, 8, 2, 3, 3, 4, 4, 3, 5, 5, 5, 4], "percent_imaginary": 0.8}, "mean_frequency_cm-1": null, "zero_point_energy_meV_per_atom": null, "vibrational_entropy_J_per_K_mol_atoms": null, "isochoric_heat_capacity_J_per_K_mol_atoms": null}, "ground_state": {"method": "r²SCAN", "program": "our DFT code", "energy_above_hull_meV_per_atom": 11, "magnetic_order": "none"}, "notes_on_the_results": {"notes": ["For the interpolation, each force constant, apart from the dipoles' part, which is summed by Ewald's method, is shared among its pair's periodic images, with weights that fall as the seventh power of their distance, and the shares are then adjusted to meet Born and Huang's conditions of rotational invariance and zero stress. That leaves the modes at the superlattice's own wavevectors as they were calculated.", "There are imaginary modes at 4 of the 4 wavevectors that were calculated. The lowest calculated mode is 59i cm⁻¹ at Γ. It has 76% of its kinetic energy on O and 19% on Sr. O moves furthest. So the crystal would distort at 0 K, unless zero-point motion prevents it. Heat can make such a structure stable, which harmonic phonons can't show.", "The sums over the modes don't count as values, since they need every mode to be real. With every imaginary mode, which is 0.8% of all, taken as a real one of the same size, the sums over the zone give a mean frequency of 424 cm⁻¹, a zero-point energy of 78.8 meV per atom, and at 298 K an entropy of 18.9 and a heat capacity of 17.4 J/(K·mol of atoms). The lowest gap in the spectrum runs from 750 to 766 cm⁻¹.", "The dispersion's lines are in the reciprocal axes of the conventional cell, and run from Γ up to the wave that doubles the primitive cell. A point with * is interpolated, which is least sure for the lowest branches, and can make a real mode imaginary, or an imaginary one real. At ζ = 0 the longitudinal modes have their shift for that direction. Only the lowest and the highest modes are listed, and … stands for the rest.", "The remaining notes are on the crystal's structure and ground state.", "The crystal lies 11 meV per atom above another structure of this formula, a measured one (COD 2002284) in space group P2_1."]}, "run_times": {"this_property": ["Our DFT code, r²SCAN single point, 101 runs: from 25 s (42 atoms, 72 k-points) to 1.9 min (84 atoms, 36 k-points) on 16 vCPUs (AMD EPYC), summing to 2.0 h.", "Our DFT code, r²SCAN DFPT permittivity and Born charges with their ground state (42 atoms, 25 k-points, further k-points of its own for the field's response): 46 s on 16 vCPUs (AMD EPYC).", "phonopy, phonon spectrum and thermal properties from given force constants (42 atoms): 9 s on 4 vCPUs (AMD EPYC).", "phonopy, phonon spectrum and thermal properties from given force constants (42 atoms): 2.4 min on 1 vCPU (Intel Xeon).", "phonopy, phonon density of states from given force constants (42 atoms): 23 s on 1 vCPU (Intel Xeon).", "phonopy, phonon dispersion from given force constants (42 atoms): 4 s on 1 vCPU (Intel Xeon).", "Together these used 32 vCPU-hours."]}}